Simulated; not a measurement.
{"molecule": "Al(vinyl)Cl2", "what": "The cross section and rate for the ionisation of dichloro(vinyl)aluminium by electrons, with its polarisability, in the gas", "formula": "C2H3AlCl2", "ligands": {"vinyl": "vinyl"}, "about": "Each species is calculated as one molecule in vacuum, in its lowest form found. Molecules are chosen to fill series, and some have never been made.", "series": ["The ions of M(vinyl)Cl2, in the gas", "The ions of AlCl2X, in the gas", "The ions of Al(vinyl)X2, in the gas", "The ions of Al(vinyl)₃₋ₙClₙ, in the gas", "The ions of Al(vinyl)Clₙ, in the gas"], "method": {"structure": "The lowest form found of the neutral, a singlet, from starts that the learned potential OrbMol-v2 proposed. It was relaxed in ωB97X-D3(BJ), in PySCF.", "cross_section": "The binary-encounter-Bethe (BEB) model of Kim and Rudd (Phys. Rev. A 50, 3954), a formula with no fitted constant, on the binding and kinetic energies of Hartree–Fock orbitals from PySCF 2.15.1. Those are in def2-TZVP. The level with the largest share (100%) of the orbital that ωB97X-D3(BJ)'s ion lacks is moved to ωB97M-V's vertical ionisation energy, as is any that lies above that, and the others keep Hartree–Fock's energies, which are often too deep. The rates depend strongly on those levels, so they're rougher than the peak. It's the total over all the ions that a collision gives, but leaves out excitation followed by autoionisation. Orbitals of like energies are listed together. Atoms beyond Ne have that basis uncontracted, and SBKJC core potentials, after Huo and Kim (Chem. Phys. Lett. 319, 576). Ionisation from those cores is left out.", "on_G₀W₀'s_levels": "The same sum, on ωB97X-D3(BJ)'s orbitals in that basis, with their binding energies from PySCF's G₀W₀ (density-fitted, by analytic continuation), and with no level moved. Each estimates a band of the photoelectron spectrum, without spin–orbit coupling, though beyond about 20 eV a real band often breaks up into satellites. Levels that DFT puts deeper than 40 eV only keep DFT's energies, and are marked so. A level's make-up is Löwdin's, in the free atoms' orbitals.", "dipole_and_polarisability": "ωB97M-V without its VV10 term, in PySCF, with all electrons in x2c-TZVPPall and diffuse functions. The polarisability is the electronic part alone, from the dipole in small static fields."}, "checks_against_measurements": ["On 13 measured peak cross sections of main-group molecules (etchants, CO2 and halides of Si, Ga, Ge and Sn), BEB on Hartree–Fock's levels is off by a mean of 1.54 Å² (20.6%), and it misses the limits that were set beforehand (20% in values, 50% in their differences, and 85% of those with the right sign). Its mean signed error is -9.8%, and its largest is 3.71 Å². Its differences between related molecules are 38% off, and 10 of the 11 that are clearly not zero have the right sign. On those 13, BEB on G₀W₀'s levels is off by 22.7%, and misses the limits too. On 7 more (alcohols, oxides of nitrogen and C2H2), which are too few to judge, the two are off by 12.5% and 20.6%, or 16.1% and 19.5% with a rough value for SiMe4.", "The rates, and the cross sections away from the peak, aren't checked.", "On 240 measured photoelectron bands up to 20 eV, of 50 small closed-shell molecules with no metal (matched in order), G₀W₀ is off by a mean of 0.24 eV (1.6%) and at most 1.0 eV, which passes the limit of 3% that was set beforehand. On 58 measured first bands of closed shells, many with heavy atoms, G₀W₀ is off by a mean of 0.15 eV (1.3%) and at most 0.5 eV, which passes the limit of 3% that was set beforehand. Radicals' aren't checked.", "On 16 measured polarisabilities (of hydrides, halides, three metallocenes and OsO4), ωB97M-V is off by a mean of 0.31 Å³ (3.6%), which passes the limit of 6% that was set beforehand, as do its trends. It had no case like this one, so this counts as unchecked."], "vertical_ionisation_energy_eV": {"ωB97M-V": 10.72, "PBE0-D3(BJ)": 10.6, "r²SCAN-D4": 10.39, "B2GP-PLYP-D3(BJ)": 10.76, "CCSD(T)": 10.93}, "Hartree–Fock_orbitals_[binding_eV,kinetic_eV,electrons]": [[10.8, 24.9, 2, "moved to the ionisation energy"], [12.1, 28.3, 2], [12.6, 23.2, 4], [13.3, 21.6, 4], [14.2, 23.1, 2], [15.4, 25.7, 2], [16.3, 27.4, 2], [17.7, 24.5, 2], [21.5, 33.1, 2], [28.4, 40.1, 2], [29.5, 14.4, 4], [305.9, 435.9, 4]], "BEB_cross_section_Å²": {"12 eV": 0.166, "15 eV": 1.58, "20 eV": 4.79, "30 eV": 9.15, "50 eV": 12.6, "70 eV": 13.2, "100 eV": 12.7, "200 eV": 9.79, "500 eV": 5.61, "1000 eV": 3.37}, "its_peak": {"eV": 70, "Å²": 13.2}, "BEB_rate_coefficient_for_Maxwellian_electrons_m³_per_s": {"kT = 2 eV": {"value": 2.1e-16, "with_the_methods'_highest_and_lowest_ionisation_energies": [2e-16, 2.3e-16]}, "kT = 3 eV": {"value": 2.2e-15, "with_the_methods'_highest_and_lowest_ionisation_energies": [2.1e-15, 2.3e-15]}, "kT = 5 eV": {"value": 1.6e-14, "with_the_methods'_highest_and_lowest_ionisation_energies": [1.6e-14, 1.7e-14]}, "kT = 10 eV": {"value": 9e-14, "with_the_methods'_highest_and_lowest_ionisation_energies": [8.9e-14, 9.2e-14]}}, "on_G₀W₀'s_levels": {"G₀W₀_levels_[binding_eV,kinetic_eV,electrons,make-up]": [[10.9, 26.9, 2, "92% C 2p"], [11.4, 28.8, 2, "46% C 2p, 29% Cl 3p"], [11.9, 24.0, 2, "97% Cl 3p"], [12.2, 22.9, 2, "99% Cl 3p"], [12.7, 21.7, 4, "80% Cl 3p"], [13.5, 23.4, 2, "90% Cl 3p"], [14.5, 28.7, 2, "43% C 2p, 26% Cl 3p"], [15.2, 25.2, 2, "41% Cl 3p, 32% C 2p"], [16.4, 24.0, 2, "63% C 2p, 21% H 1s"], [19.4, 33.9, 2, "33% C 2s, 30% H 1s"], [24.6, 40.8, 2, "64% C 2s"], [25.1, 14.4, 4, "84% Cl 3s"], [279.9, 435.4, 4, "99% C 1s", "DFT's"]], "BEB_cross_section_Å²": {"12 eV": 0.194, "15 eV": 2.01, "20 eV": 5.59, "30 eV": 10.4, "50 eV": 14.0, "70 eV": 14.5, "100 eV": 13.8, "200 eV": 10.6, "500 eV": 6.04, "1000 eV": 3.61}, "its_peak": {"eV": 68, "Å²": 14.5}, "BEB_rate_coefficient_for_Maxwellian_electrons_m³_per_s": {"kT = 2 eV": 2.7e-16, "kT = 3 eV": 2.6e-15, "kT = 5 eV": 1.9e-14, "kT = 10 eV": 1e-13}, "agreement": "Its first level, at 10.92 eV, is 2% above ωB97M-V's vertical ionisation energy without its spin–orbit shift. Its peak is 10% above that on Hartree–Fock's levels, and its rate at kT = 3 eV is 21% above theirs."}, "in_ωB97M-V": {"dipole_moment_D": 2.14, "mean_polarisability_Å³": 11.3}, "atoms_in_ωB97X-D3(BJ)_Å": "Al 0.000 0.000 0.000; C 1.608 -1.306 -1.929; C 0.712 -0.333 -1.747; H 1.956 -1.926 -1.106; H 2.037 -1.529 -2.904; H 0.411 0.249 -2.617; Cl -1.409 1.488 0.376; Cl 0.651 -1.151 1.613", "run_times": ["ωB97X-D3(BJ) relaxations of a neutral species, with its vibrations, and its single points in four functionals and with spin–orbit coupling, and its ions at that structure, its Hartree–Fock orbitals and its dipole in small fields, in PySCF (8 atoms): 404 s on 4 vCPUs (AMD EPYC).", "ωB97X-D3(BJ) single points of a neutral and its cation, with the neutral's Hartree–Fock orbitals and G0W0 levels, in PySCF (8 atoms): 75 s on 4 vCPUs (Intel Xeon)."]}